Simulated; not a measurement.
{"formula": "K2ErBiTe4", "space_group": "P2/m", "property": "band gap", "method": {"name": "HSE06, without phonons or spin–orbit coupling, but for the values that name the coupling", "program": "Our DFT code (and our DFT code for the ground state's spin–orbit coupling)", "known_error": "In our tests on 56 compounds of Tl, Pb or Bi, HSE06 without spin–orbit coupling missed the measured gap by 0.5 eV on average, and was usually too wide."}, "notes": ["Real 4f levels can lie within the gap, and absorb light below it.", "In our tests on 16 gaps under 4 eV, HSE06 with the coupling was 0.2 eV narrower than measured on average, and it can be 1 eV narrower in an ionic crystal.", "Coordinates of k are in the reciprocal axes of the conventional cell.", "The remaining notes are on the crystal's structure and ground state.", "Er is calculated as trivalent, with its 4f electrons held in the core, so their moment and levels are left out. Its PAW file is pslibrary's, regenerated with an added f projector that was set by agreement with VASP."], "values": {"band_gap_eV": 2.23, "gap_type": "indirect, but nearly direct", "valence_top_at": "zone-boundary point k = (0, 0.5, 0)", "conduction_bottom_at": "zone-boundary point k = (0, 0, 0.5)", "least_direct_gap_eV": 2.24, "least_direct_gap_at": "zone-boundary point k = (0.5, 0, 0)", "band_gap_with_spin_orbit_eV": 1.51, "least_direct_gap_with_spin_orbit_eV": 1.53}, "structure": {"cell": {"a": 7.802, "b": 4.472, "c": 8.506, "beta": 107.55}, "sites": [["K", "1a", 0, 0, 0], ["K", "1e", 0.5, 0.5, 0], ["Er", "1f", 0, 0.5, 0.5], ["Bi", "1g", 0.5, 0, 0.5], ["Te", "2m", 0.2306, 0, 0.7099], ["Te", "2n", 0.2554, 0.5, 0.2868]], "relaxed_in": "r²SCAN+rVV10", "starting_structure": "a calculated one from the Alexandria database"}, "ground_state": {"method": "r²SCAN+rVV10", "program": "Our DFT code, and our DFT code for spin–orbit coupling", "energy_above_hull_meV_per_atom": 4, "band_gap_eV": 1.94, "band_gap_with_spin_orbit_eV": 1.22, "magnetic_order_without_4f_moments": "none"}, "notes_on_the_results": {"notes": ["The gap with spin–orbit coupling is HSE06's, less the 0.72 eV that the coupling takes from the gap in r²SCAN+rVV10 on this structure. That is only an estimate. The least direct gap with it is estimated in the same way. HSE06 itself wasn't run with the coupling, which the build that ran it can't add with 4f electrons in the core.", "The remaining notes are on the crystal's structure and ground state.", "The earlier builds can't add it with PAW files that hold 4f electrons in the core. The two runs' gaps are 1.21 eV with the coupling and 1.93 eV without it, and the gap that is given adds that change to the ground state's own."]}, "run_times": {"this_property": ["Our DFT code, HSE06 single point with band energies (8 atoms, 45 k-points, bands at 8 k-points): 3.8 min on 16 vCPUs (Intel Xeon)."]}}